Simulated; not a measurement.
{"formula": "Ti3Rh2Cu", "space_group": "Cmmm", "property": "plasma frequency and Fermi velocity", "method": {"name": "r²SCAN", "program": "The DFT code and BoltzTraP2 26.3.1", "known_error": "In our tests on 28 metals, its plasma frequencies missed the measured ones by 13% in the median and were mostly too high, most of all in the magnets Fe and FeSn, at 1.7 and 2.6 times the measured."}, "notes": ["BoltzTraP2 interpolated the bands from 384 irreducible k-points. The sums over the Fermi surface are at 300 K, without spin–orbit coupling. The plasma frequency is Drude's, unscreened. All electrons are taken to have one mean free path λ, which isn't calculated. Correlations that make electrons heavier are left out."], "structure": {"cell": {"a": 4.368, "b": 13.214, "c": 3.029}, "sites": [["Ti", "2a", 0, 0, 0], ["Ti", "4i", 0, 0.3367, 0], ["Rh", "4j", 0, 0.1686, 0.5], ["Cu", "2c", 0.5, 0, 0.5]], "relaxed_in": "r²SCAN", "starting_structure": "a calculated one from the Alexandria database"}, "values": {"plasma_frequency_eV": 3.94, "rms_fermi_velocity_1e5_m_per_s": 3.51, "resistivity_times_mean_free_path_1e-16_ohm_m2": 11.6, "lowest_plasma_frequency_eV": 3.27, "highest_plasma_frequency_eV": 4.55, "resistivity_times_mean_free_path_along_best_axis_1e-16_ohm_m2": 8.92, "resistivity_times_mean_free_path_along_worst_axis_1e-16_ohm_m2": 16.9}, "ground_state": {"method": "r²SCAN", "program": "dft", "energy_above_hull_meV_per_atom": 42, "magnetic_order": "none"}, "notes_on_the_results": {"notes": ["The plasma frequency is 4.55 eV along c, 3.89 along a and 3.27 along b, with a root mean square of 3.94. On their own k-mesh, these sums have 0.70 states per eV and atom at the Fermi level.", "The resistivity times λ is 8.92 × 10⁻¹⁶ Ω m² along c, 11.5 along a and 16.9 along b, with a harmonic mean of 11.6."]}, "run_times": {"this_property": ["r²SCAN single point with band energies, 2 runs (6 atoms, 486 k-points): 19 s (bands at 156 k-points) and 30 s (bands at 320 k-points) on 4 vCPUs (Intel Xeon).", "r²SCAN single point with band energies (6 atoms, 486 k-points, bands at 384 k-points): 7 s on 16 vCPUs (AMD EPYC).", "BoltzTraP2, band interpolation and Boltzmann transport, 2 runs (6 atoms, 9 bands): 4 s (156 irreducible k-points) and 4 s (384 irreducible k-points) on 4 vCPUs (AMD EPYC).", "Together these used 5.7 vCPU-minutes."]}}